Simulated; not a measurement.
{"formula": "Mg3ZnO4", "space_group": "Pm-3m", "property": "self-trapping of a carrier as a small polaron", "of": {"carrier": "electron"}, "method": {"name": "r²SCAN supercell at one k-point, searched from several distortions in PBEsol, with the carrier's self-interaction avoided by taking its energy from an orbital of the distorted, neutral cell and its forces from a run with a twentieth of it", "program": "VASP 6.6.1, with our DFT code for the permittivities", "known_error": "In 34 cases in oxides and halides, of which only three were free holes, it agreed with measurement on whether a carrier traps itself."}, "notes": ["A starting distortion around a single atom was calculated for Zn, and for no other element.", "The remaining notes are on the crystal's structure and ground state.", "The gap in r²SCAN is typically 20 to 30% too narrow, by our tests."], "structure": {"cell": {"a": 4.223}, "sites": [["Mg", "3c", 0, 0.5, 0.5], ["Zn", "1a", 0, 0, 0], ["O", "1b", 0.5, 0.5, 0.5], ["O", "3d", 0.5, 0, 0]], "relaxed_in": "r²SCAN", "starting_structure": "a calculated one from the Materials Project"}, "values": {"trapping_energy_eV": 0.0}, "ground_state": {"method": "r²SCAN", "program": "our DFT code", "energy_above_hull_meV_per_atom": 22, "magnetic_order": "none"}, "notes_on_the_results": {"notes": ["The supercell has 96 atoms, and its images lie 10.3 Å apart. In that cell, at one mean-value k-point, away from Γ, VASP relaxed two starting distortions with PBEsol, in which none bound the electron, and then the likeliest of them with r²SCAN. In r²SCAN, at that k-point, the undistorted cell's lowest empty orbital is 48% on Zn, 41% on O and 11% on Mg, counting only what lies within spheres about the atoms, which would miss much of it if it is s-like.", "No self-trapped electron was found. From the likeliest starting structure it spread too far to count as localised in both functionals, even when the forces that it exerts on the atoms were artificially increased. So the trapping energy is given as 0. A large polaron, wider than the cell, isn't ruled out."]}, "run_times": {"this_property": ["Our DFT code, r²SCAN single point (8 atoms, 128 k-points): 4 s on 4 vCPUs (AMD EPYC).", "Our DFT code, r²SCAN DFPT Γ-point phonons, permittivity and Born charges with their ground state (8 atoms, 128 k-points, further k-points of its own for the field's response): 25 s on 4 vCPUs (Intel Xeon 6975P-C)."]}}